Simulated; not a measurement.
{"formula": "ZrO2", "space_group": "P4/n", "property": "phonon spectrum", "method": {"name": "harmonic phonons by finite displacements in r²SCAN", "program": "Our DFT code for the forces and phonopy 4.13 for the interpolation, with our own scripts for the force constants and sums", "known_error": "In our tests of r²SCAN, 11 of 136 crystals with a measured structure had an imaginary mode, and in 7 crystals whose lowest mode was at 20i to 73i cm⁻¹, VASP's lay within 9 cm⁻¹ of it."}, "notes": ["The LO–TO splitting is from Born charges and ε∞ found by perturbation theory in our DFT code with r²SCAN.", "The optical frequencies at Γ are without the shift of the longitudinal modes.", "The zone's boundary is listed only where a wave doubles the cell.", "A negative frequency is an imaginary one.", "Wavevectors q are in the reciprocal axes of the conventional cell.", "The remaining notes are on the crystal's structure and ground state.", "The gap in r²SCAN is typically 20 to 30% too narrow, by our tests."], "caution": "Some of these results are doubtful; see the notes after them.", "values": {"has_imaginary_modes": true, "most_imaginary_frequency_cm-1": -39, "most_imaginary_at": "q = (1/5, 2/5, 0)", "highest_frequency_cm-1": 764, "optical_frequencies_at_gamma_cm-1": [96, 124, 126, 126, 130, 130, 131, 131, 169, 169, 171, 171, 187, 192, 197, 200, 208, 208, 219, 219, 238, 245, 261, 262, 262, 264, 269, 273, 275, 299, 299, 300, 312, 312, 320, 330, 334, 335, 335, 349, 349, 349, 360, 368, 368, 377, 392, 400, 403, 403, 414, 416, 416, 421, 421, 426, 427, 443, 458, 465, 465, 478, 489, 489, 489, 489, 497, 549, 560, 560, 563, 578, 580, 583, 583, 595, 597, 597, 652, 669, 669, 675, 681, 688, 688, 703, 707], "highest_longitudinal_frequency_at_gamma_cm-1": 764, "frequencies_at_zone_boundary_cm-1": {"M": [40, 40, 102, 102, 110, 110, 120, 120, 122, 122, 142, 142, 175, 175, 180, 180, 190, 190, 204, 204, 209, 209, 213, 213, 223, 223, 259, 259, 277, 277, 282, 282, 308, 308, 313, 313, 314, 314, 326, 326, 329, 329, 359, 359, 366, 366, 368, 368, 389, 389, 402, 402, 410, 410, 411, 411, 423, 423, 453, 453, 469, 469, 478, 478, 489, 489, 503, 503, 516, 516, 554, 554, 569, 569, 573, 573, 600, 600, 608, 608, 638, 638, 663, 663, 688, 688, 694, 694, 710, 710], "X": [41, 41, 74, 74, 95, 95, 135, 135, 149, 149, 156, 156, 168, 168, 174, 174, 190, 190, 202, 202, 215, 215, 224, 224, 232, 232, 254, 254, 269, 269, 290, 290, 305, 305, 309, 309, 315, 315, 329, 329, 333, 333, 341, 341, 362, 362, 381, 381, 386, 386, 391, 391, 411, 411, 421, 421, 425, 425, 460, 460, 465, 465, 468, 468, 482, 482, 507, 507, 525, 525, 549, 549, 570, 570, 579, 579, 590, 590, 602, 602, 647, 647, 669, 669, 681, 681, 699, 699, 709, 709], "A": [66, 66, 109, 109, 132, 132, 136, 136, 144, 144, 161, 161, 174, 174, 179, 179, 181, 181, 192, 192, 200, 200, 215, 215, 234, 234, 272, 272, 288, 288, 291, 291, 291, 291, 315, 315, 317, 317, 335, 335, 340, 340, 362, 362, 371, 371, 386, 386, 392, 392, 403, 403, 410, 410, 415, 415, 436, 436, 463, 463, 477, 477, 490, 490, 494, 494, 522, 522, 527, 527, 536, 536, 558, 558, 564, 564, 573, 573, 577, 577, 620, 620, 658, 658, 669, 669, 694, 694, 724, 724], "R": [69, 69, 106, 106, 121, 121, 139, 139, 149, 149, 152, 152, 161, 161, 181, 181, 191, 191, 198, 198, 212, 212, 232, 232, 246, 246, 259, 259, 275, 275, 288, 288, 305, 305, 311, 311, 322, 322, 336, 336, 350, 350, 367, 367, 375, 375, 378, 378, 389, 389, 400, 400, 407, 407, 414, 414, 438, 438, 450, 450, 480, 480, 488, 488, 490, 490, 515, 515, 522, 522, 538, 538, 549, 549, 567, 567, 574, 574, 588, 588, 621, 621, 660, 660, 676, 676, 688, 688, 727, 727], "Z": [70, 99, 99, 120, 121, 121, 135, 143, 143, 147, 147, 147, 162, 163, 163, 166, 179, 198, 198, 218, 231, 232, 239, 239, 250, 250, 252, 252, 258, 259, 297, 298, 312, 312, 312, 312, 318, 322, 343, 352, 352, 353, 353, 361, 376, 376, 384, 384, 387, 390, 394, 405, 411, 414, 414, 434, 441, 441, 445, 447, 447, 466, 466, 472, 473, 484, 513, 515, 529, 529, 539, 539, 542, 548, 549, 562, 586, 586, 595, 595, 607, 653, 669, 669, 673, 673, 675, 687, 703, 751]}, "dispersion_cm-1": {"(ζ, 0, 0)": {"ζ = 0": [0, 0, 0, 96, 124, 126, 130, 130, 131, 131, 144, 169, 169, 171, 175, 187, 192, 197, 200, 208, 219, 219, 221, 238, 245, 261, 262, 262, 264, 269, 273, 275, 299, 300, 301, 312, 312, 320, 330, 334, 335, 349, 349, 349, 357, 360, 368, 377, 392, 400, 403, 403, 414, 416, 416, 416, 421, 426, 427, 443, 458, 463, 465, 478, 487, 489, 489, 489, 497, 549, 560, 560, 563, 578, 578, 580, 583, 595, 597, 597, 640, 652, 669, 675, 681, 688, 688, 703, 707, 711], "ζ = 1/4*": [36, 39, 61, 71, 107, 108, 125, 137, 140, 146, 148, 157, 163, 171, 176, 189, 191, 198, 203, 209, 210, 215, 218, 229, 244, 250, 257, 257, 266, 270, 278, 287, 296, 300, 302, 316, 318, 321, 325, 326, 335, 336, 347, 354, 358, 368, 373, 377, 385, 388, 398, 404, 408, 415, 415, 418, 420, 431, 440, 446, 459, 468, 475, 478, 480, 482, 498, 503, 504, 544, 546, 560, 563, 575, 579, 582, 587, 593, 599, 600, 642, 651, 668, 672, 681, 685, 692, 703, 708, 710], "ζ = 1/2": [41, 41, 74, 74, 95, 95, 135, 135, 149, 149, 156, 156, 168, 168, 174, 174, 190, 190, 202, 202, 215, 215, 224, 224, 232, 232, 254, 254, 269, 269, 290, 290, 305, 305, 309, 309, 315, 315, 329, 329, 333, 333, 341, 341, 362, 362, 381, 381, 386, 386, 391, 391, 411, 411, 421, 421, 425, 425, 460, 460, 465, 465, 468, 468, 482, 482, 507, 507, 525, 525, 549, 549, 570, 570, 579, 579, 590, 590, 602, 602, 647, 647, 669, 669, 681, 681, 699, 699, 709, 709]}, "(ζ, ζ, 0)": {"ζ = 0": [0, 0, 0, 96, 124, 126, 130, 130, 131, 131, 144, 169, 169, 171, 175, 187, 192, 197, 200, 208, 219, 219, 221, 238, 245, 261, 262, 262, 264, 269, 273, 275, 299, 300, 301, 312, 312, 320, 330, 334, 335, 349, 349, 349, 357, 360, 368, 377, 392, 400, 403, 403, 414, 416, 416, 416, 421, 426, 427, 443, 458, 463, 465, 478, 487, 489, 489, 489, 497, 549, 560, 560, 563, 578, 578, 580, 583, 595, 597, 597, 640, 652, 669, 675, 681, 688, 688, 703, 707, 711], "ζ = 1/4*": [-4, 60, 67, 86, 105, 113, 126, 128, 133, 144, 147, 156, 157, 171, 179, 179, 194, 197, 201, 203, 213, 219, 220, 222, 237, 242, 253, 255, 264, 273, 278, 293, 294, 305, 308, 313, 317, 322, 325, 331, 332, 335, 349, 353, 355, 362, 372, 375, 385, 391, 398, 403, 410, 411, 412, 417, 431, 433, 445, 446, 465, 466, 467, 481, 483, 488, 491, 501, 517, 538, 544, 558, 565, 568, 578, 586, 589, 596, 601, 602, 639, 649, 666, 668, 682, 687, 691, 701, 708, 710], "ζ = 7/24*": [-19, 69, 76, 80, 109, 114, 125, 126, 132, 141, 145, 153, 159, 172, 179, 181, 191, 194, 201, 202, 212, 217, 217, 226, 233, 236, 253, 253, 265, 274, 280, 294, 297, 306, 310, 315, 316, 318, 324, 331, 333, 336, 348, 353, 354, 361, 374, 375, 383, 389, 399, 402, 410, 411, 412, 417, 430, 436, 448, 449, 460, 465, 472, 483, 483, 490, 492, 501, 519, 534, 547, 557, 565, 566, 578, 583, 591, 597, 603, 603, 639, 647, 665, 666, 682, 687, 692, 700, 709, 710], "ζ = 1/2": [40, 40, 102, 102, 110, 110, 120, 120, 122, 122, 142, 142, 175, 175, 180, 180, 190, 190, 204, 204, 209, 209, 213, 213, 223, 223, 259, 259, 277, 277, 282, 282, 308, 308, 313, 313, 314, 314, 326, 326, 329, 329, 359, 359, 366, 366, 368, 368, 389, 389, 402, 402, 410, 410, 411, 411, 423, 423, 453, 453, 469, 469, 478, 478, 489, 489, 503, 503, 516, 516, 554, 554, 569, 569, 573, 573, 600, 600, 608, 608, 638, 638, 663, 663, 688, 688, 694, 694, 710, 710]}, "(0, 0, ζ)": {"ζ = 0": [0, 0, 0, 106, 124, 126, 126, 130, 130, 131, 131, 169, 169, 171, 171, 187, 192, 197, 207, 208, 208, 219, 219, 238, 245, 261, 262, 262, 264, 269, 273, 275, 299, 299, 312, 312, 319, 320, 334, 335, 335, 349, 349, 349, 360, 368, 368, 377, 392, 400, 403, 403, 414, 416, 416, 421, 421, 425, 427, 443, 458, 465, 465, 475, 478, 489, 489, 489, 489, 549, 560, 560, 563, 577, 580, 583, 583, 595, 597, 597, 620, 665, 669, 669, 675, 681, 688, 688, 703, 764], "ζ = 1/4*": [64, 64, 84, 121, 121, 125, 128, 134, 144, 144, 149, 154, 154, 169, 172, 172, 180, 196, 203, 203, 215, 219, 224, 224, 252, 260, 260, 260, 263, 284, 294, 301, 301, 302, 309, 313, 321, 321, 332, 332, 347, 362, 362, 366, 366, 371, 371, 387, 393, 393, 396, 402, 406, 408, 408, 423, 429, 436, 436, 451, 453, 457, 457, 475, 475, 484, 496, 512, 512, 532, 543, 550, 550, 561, 572, 581, 581, 592, 599, 599, 613, 658, 671, 671, 673, 680, 680, 687, 705, 757], "ζ = 1/2": [70, 99, 99, 120, 121, 121, 135, 143, 143, 147, 147, 147, 162, 163, 163, 166, 179, 198, 198, 218, 231, 232, 239, 239, 250, 250, 252, 252, 258, 259, 297, 298, 312, 312, 312, 312, 318, 322, 343, 352, 352, 353, 353, 361, 376, 376, 384, 384, 387, 390, 394, 405, 411, 414, 414, 434, 441, 441, 445, 447, 447, 466, 466, 472, 473, 484, 513, 515, 529, 529, 539, 539, 542, 548, 549, 562, 586, 586, 595, 595, 607, 653, 669, 669, 673, 673, 675, 687, 703, 751]}}, "density_of_states": {"bin_width_cm-1": 40, "percent_of_modes": [0, 2, 4, 7, 7, 7, 5, 8, 7, 9, 7, 6, 6, 5, 7, 2, 4, 4, 1], "percent_imaginary": 0.1}, "mean_frequency_cm-1": null, "zero_point_energy_meV_per_atom": null, "vibrational_entropy_J_per_K_mol_atoms": null, "isochoric_heat_capacity_J_per_K_mol_atoms": null}, "measured": ["Measured on ZrO2 (monoclinic, P21/c): highest zone-centre phonon 757 cm⁻¹ (highest Raman-active mode, Raman spectroscopy).", "Measured on ZrO2 (fluorite, Fm-3m): zone-centre LO phonon 680 cm⁻¹."], "structure": {"origin_choice": 2, "cell": {"a": 8.081, "c": 5.03}, "sites": [["Zr", "2c", 0.25, 0.25, 0.1819], ["Zr", "8g", 0.0751, 0.6177, 0.2458], ["O", "2a", 0.25, 0.75, 0], ["O", "2b", 0.25, 0.75, 0.5], ["O", "8g", 0.0432, 0.1607, 0.9248], ["O", "8g", 0.0462, 0.36, 0.3885]], "relaxed_in": "r²SCAN", "starting_structure": "a calculated one from the Materials Project"}, "ground_state": {"method": "r²SCAN", "program": "our DFT code", "energy_above_hull_meV_per_atom": 48, "magnetic_order": "none"}, "notes_on_the_results": {"notes": ["The force constants are from frozen waves at 6 distinct wavevectors, on a superlattice that is at least 10 Å across. One more wave was calculated, where the interpolation was imaginary.", "There are imaginary modes at 1 of the 7 wavevectors that were calculated. The lowest calculated mode is 39i cm⁻¹ at q = (1/5, 2/5, 0). It has 60% of its kinetic energy on O and 40% on Zr, and moves the atoms mostly perpendicular to c. O moves furthest. So the crystal would distort at 0 K, unless zero-point motion prevents it. Heat can make such a structure stable, which harmonic phonons can't show.", "The sums over the modes don't count as values, since they need every mode to be real. With every imaginary mode taken as a real one of the same size, the sums over the zone give a mean frequency of 374 cm⁻¹, a zero-point energy of 69.6 meV per atom, and at 298 K an entropy of 17.4 and a heat capacity of 18.7 J/(K·mol of atoms).", "The dispersion's lines are in the reciprocal axes of the conventional cell, and run from Γ up to the wave that doubles the primitive cell. A point with * is interpolated, which is least sure for the lowest branches, and can make a real mode imaginary. At ζ = 0 the longitudinal modes have their shift for that direction. Here the interpolation may well make the lowest modes too soft.", "The remaining notes are on the crystal's structure and ground state.", "The crystal lies 48 meV per atom above another structure of this formula, a measured one (COD 2300296) in space group P2_1/c."]}, "run_times": {"this_property": ["Our DFT code, r²SCAN single point, 2 runs (30 atoms): 30 s (30 k-points) and 31 s (32 k-points) on 4 vCPUs (Intel Xeon).", "Our DFT code, r²SCAN single point, 129 runs: from 5 s (30 atoms, 32 k-points) to 1.8 min (150 atoms, 6 k-points) on 16 vCPUs, summing to 62 min.", "Our DFT code, r²SCAN DFPT permittivity and Born charges with their ground state (30 atoms, 24 k-points, further k-points of its own for the field's response): 22 s on 16 vCPUs (Intel Xeon).", "phonopy, phonon spectrum and thermal properties from given force constants (30 atoms): 5 s on 4 vCPUs (AMD EPYC).", "phonopy, phonon density of states from given force constants (30 atoms): 3 s on 4 vCPUs (AMD EPYC).", "phonopy, phonon dispersion from given force constants (30 atoms): 2 s on 4 vCPUs (AMD EPYC).", "Together these used 17 vCPU-hours."]}}